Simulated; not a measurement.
{"formula": "Zr2Co3Ge", "space_group": "R-3m", "property": "electric field gradients and quadrupole couplings", "method": {"name": "r²SCAN", "program": "dft", "known_error": "In our tests on 74 crystals, 83 quadrupole couplings of various elements lay typically 10% from the measured ones, and within 25% four times in five, though small ones can be far off."}, "notes": ["The gradients are for atoms at rest. Vzz is the tensor's principal value of largest size. A coupling is the size of eQVzz/h, for the isotope's tabulated quadrupole moment Q (Stone, IAEA, INDC(NDS)-0833, 2021).", "The remaining notes are on the crystal's structure and ground state.", "r²SCAN puts the magnetic metals Cr, Fe and Co too low in energy beside many of their compounds, so one that has been made can seem unstable, most of all where that element is among its competing phases."], "caution": "Some of these results are doubtful; see the notes after them.", "values": {"sites": {"Zr": {"Vzz_1e21_V_per_m2": 3.51, "asymmetry": 0.0, "isotope": "91Zr", "quadrupole_coupling_size_MHz": 14.9, "highest_NQR_line_MHz": 4.48}, "Co": {"Vzz_1e21_V_per_m2": -1.2, "asymmetry": 0.0, "Vzz_axis": "at 82° to its shortest bond (to Ge)", "isotope": "59Co", "quadrupole_coupling_size_MHz": 12.2, "highest_NQR_line_MHz": 2.62}, "Ge": {"Vzz_1e21_V_per_m2": -2.56, "asymmetry": 0.0, "isotope": "73Ge", "quadrupole_coupling_size_MHz": 12.1, "highest_NQR_line_MHz": 2.02}}}, "structure": {"cell": {"a": 5.009, "c": 11.617}, "sites": [["Zr", "6c", 0, 0, 0.3771], ["Co", "9d", 0.5, 0, 0.5], ["Ge", "3a", 0, 0, 0]], "relaxed_in": "r²SCAN", "starting_structure": "a calculated one from the Alexandria database"}, "ground_state": {"method": "r²SCAN", "program": "dft", "energy_above_hull_meV_per_atom": 119, "magnetic_order": "none"}, "notes_on_the_results": {"notes": ["Among the atoms of Co, Vzz lies along 3 different directions.", "By Löwdin's projections, Co's d orbitals hold 7.92 electrons, and dxy + dx²−y² − (dxz + dyz)/2 − dz² is +0.04, with z along the axis of Vzz. These counts move charge from anions to cations, so they compare only between sites with like neighbours, and to about 0.03 electron. A positive imbalance makes Vzz more positive, but uneven p orbitals, which aren't counted, often outweigh it.", "At Zr and Ge, a coarser mesh of k-points may change the gradient by up to a quarter, or by 0.04 × 10²¹ V/m² where it is small.", "The remaining notes are on the crystal's structure and ground state.", "Another structure of this formula, one built by analogy with a form of Zr₂Fe₃Ge, in space group P6_3/mmc, lies 24 meV per atom below the crystal."]}, "run_times": {"this_property": ["r²SCAN single point with electric field gradients (6 atoms, 17×17×17 k-mesh): 13 s on 16 vCPUs (AMD EPYC).", "r²SCAN single point with electric field gradients (6 atoms, 13×13×13 k-mesh): 40 s on 4 vCPUs (Intel Xeon).", "r²SCAN single point (6 atoms, 10×10×10 k-mesh): 15 s on 4 vCPUs (AMD EPYC).", "Together these used 7.1 vCPU-minutes."]}}